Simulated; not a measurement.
{"formula": "Ca4PtZn3", "space_group": "Pmm2", "property": "orbital make-up of the electronic states", "method": {"name": "r²SCAN, with Löwdin's projections of the states", "program": "our DFT code", "known_error": "In our tests on 61 crystals, our DFT code and VASP agreed within 0.05 eV on a centre and 1 point on a share nine times in ten, but another choice of orbitals often changes a share by 10 to 60% of itself, and typically moves a centre by 0.1 eV, or by 0.3 for an early metal's d and 0.7 for a metal's p."}, "notes": ["Our DFT code projects the states on free atoms' orbitals, made orthogonal by Löwdin's method, and our own script averages over energy, so counts and shares are approximate.", "A shell's centre is the mean energy of the middle 80% of its filled states, over all its element's atoms, and its marks are the means around their 10% and 90% points. Its count includes its share of the bonds, so a formally empty shell has one too.", "In our tests against measurement (in arXiv:1505.05245 and arXiv:2007.11150), r²SCAN put the d states of Zn and Cd 1.6 to 3.2 eV too high.", "Energies are from the Fermi level, and states are counted down to −12 eV, or −17 for Zn 3d. A shell may have gaps between its marks, so its centre is a mean and needn't be a level. Weight in a distant band can pull a mark far out, and the centre too.", "Densities of states are of both spins, and are converged to about 5%, except beside narrow peaks and in dips. Those at the Fermi level are averaged over about 0.1 eV, so beside a steep edge they take in its tail.", "The empty d shell of Ca is projected on for the shares, and not for the counts.", "The d shell of Ca is wide enough to take in part of the neighbours' states, so its weight at the Fermi level can be too high.", "These states are calculated without spin–orbit coupling, which would split Pt 5d."], "caution": "Some of these results are doubtful; see the notes after them.", "values": {"filled_shells": {"Pt 5d": {"electrons_per_atom": 9.5, "centre_eV": -3.11, "lower_mark_eV": -3.8, "upper_mark_eV": -2.3}, "Zn 3d": {"electrons_per_atom": 10.0, "centre_eV": -7.39, "lower_mark_eV": -7.6, "upper_mark_eV": -7.1}}, "states_at_the_fermi_level_per_eV_per_atom": 0.66, "mean_states_per_eV_per_atom_in_ranges_from_the_fermi_level": {"−1.5 to 0 eV": 0.44, "−0.3 to 0 eV": 0.59, "0 to 0.3 eV": 0.63, "0 to 1.5 eV": 0.72}, "shares_at_the_fermi_level_percent": {"Ca 3d": 46, "Pt 5d": 3, "the rest": 51}, "states_at_the_fermi_level_per_eV_per_atom_of_its_element": {"Ca 3d": 0.61, "Pt 5d": 0.14, "Zn 3d": 0.007}}, "structure": {"cell": {"a": 4.176, "b": 4.364, "c": 11.059}, "sites": [["Ca", "1a", 0, 0, 0], ["Ca", "1b", 0, 0.5, 0.3036], ["Ca", "1c", 0.5, 0, 0.5252], ["Ca", "1d", 0.5, 0.5, 0.7981], ["Pt", "1a", 0, 0, 0.7198], ["Zn", "1b", 0, 0.5, 0.5983], ["Zn", "1c", 0.5, 0, 0.2188], ["Zn", "1d", 0.5, 0.5, 0.0938]], "relaxed_in": "r²SCAN", "starting_structure": "a calculated one from the Alexandria database"}, "ground_state": {"method": "r²SCAN", "program": "our DFT code", "energy_above_hull_meV_per_atom": 25, "magnetic_order": "none"}, "notes_on_the_results": {"notes": ["Within 1.5 eV of the Fermi level the density of states, per eV and atom and averaged over about 0.1 eV, is highest (0.91) at +1.45 eV. Within 1.5 eV of the Fermi level it is lowest (0.31) at the lower end of that range.", "The rest of the states lies in shells that aren't named, such as most elements' outer s, or in no orbital, as between the atoms. At the Fermi level it is so large that the named shells are a poor description. Most metals' empty p shells aren't projected on, so their neighbours' counts and shares take in part of that weight."]}, "run_times": {"this_property": ["Our DFT code, r²SCAN single point with density of states, 2 runs (8 atoms, 288 k-points, 1,440-point k-mesh for the density of states): 40 to 42 s each on 16 vCPUs (AMD EPYC).", "Of these, the runs added for the analysis of the shells (methods run: r²SCAN) used 11 vCPU-minutes.", "Of these, the runs added for the analysis of the Fermi level (methods run: r²SCAN) used 11 vCPU-minutes.", "A calculation may also rest on runs that weren't added for it."]}}